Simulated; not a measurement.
{"formula": "Ca4Al2(CO3)(OH)12·5H2O", "space_group": "P1", "property": "Bader charges", "method": {"name": "r²SCAN+rVV10, with Bader's analysis of the density", "program": "our DFT code", "known_error": "In our tests on over 100 crystals, our DFT code's and VASP's mean charges of an element differed by 0.01 e in the median, and by about 0.3 e at most, in perchlorates, where our DFT code's match a calculation with all the electrons."}, "notes": ["Sites are numbered by element in the order of the structure's list, and are given only where an element's atoms differ by 0.05 e or more.", "A Bader charge is not an oxidation state: in a salt it's usually smaller, and in an alloy it also counts how the atoms share the space.", "Our own script averages the atoms' charges, and gives any maximum of the density on a bond between two like atoms of a non-metal or metalloid to those atoms.", "The remaining notes are on the crystal's structure and ground state.", "The gap in r²SCAN+rVV10 is typically 20 to 30% too narrow, by our tests."], "structure": {"cell": {"a": 5.716, "b": 8.35, "c": 9.65, "alpha": 65.93, "beta": 82.24, "gamma": 81.07}, "sites": [["Ca", "1a", 0, 0, 0], ["Ca", "1a", 0.0386, 0.239, 0.611], ["Ca", "1a", 0.5039, 0.5049, 0.4966], ["Ca", "1a", 0.5454, 0.7385, 0.1036], ["Al", "1a", 0.0262, 0.6182, 0.3017], ["Al", "1a", 0.5173, 0.1233, 0.8056], ["H", "1a", -0.0051, 0.5984, 0.8359], ["H", "1a", 0.0025, 0.6216, 0.5596], ["H", "1a", 0.0545, 0.6339, 0.0329], ["H", "1a", 0.0825, 0.2534, 0.121], ["H", "1a", 0.1911, 0.3427, 0.8411], ["H", "1a", 0.2098, 0.878, 0.2984], ["H", "1a", 0.2428, 0.1244, 0.3372], ["H", "1a", 0.2581, 0.6175, 0.7777], ["H", "1a", 0.312, 0.8334, 0.5721], ["H", "1a", 0.3459, 0.3963, 0.2669], ["H", "1a", 0.361, 0.8599, 0.8031], ["H", "1a", 0.4692, 0.4863, 0.9784], ["H", "1a", 0.5092, 0.1275, 0.2949], ["H", "1a", 0.5431, 0.1322, 0.5371], ["H", "1a", 0.4864, 0.1034, 0.0769], ["H", "1a", 0.5804, 0.7617, 0.6176], ["H", "1a", 0.6811, 0.3903, 0.8], ["H", "1a", 0.7212, 0.4089, 0.0355], ["H", "1a", 0.7095, 0.8374, 0.3437], ["H", "1a", 0.8377, 0.9098, 0.7586], ["H", "1a", 0.849, 0.3566, 0.308], ["H", "1a", 0.8803, 0.147, 0.2315], ["C", "1a", 0.9028, 0.945, 0.5038], ["O", "1a", 0.0891, 0.5498, 0.508], ["O", "1a", 0.1004, 0.006, 0.4983], ["O", "1a", 0.1538, 0.5522, 0.8683], ["O", "1a", 0.1774, 0.8315, 0.2277], ["O", "1a", 0.2075, 0.2311, 0.83], ["O", "1a", 0.3368, 0.5085, 0.2762], ["O", "1a", 0.3587, 0.1808, 0.2499], ["O", "1a", 0.3689, 0.9094, 0.8763], ["O", "1a", 0.4209, 0.7248, 0.6188], ["O", "1a", 0.4538, 0.1919, 0.5977], ["O", "1a", 0.5838, 0.053, 0.0117], ["O", "1a", 0.6257, 0.5186, 0.9755], ["O", "1a", 0.6662, 0.3372, 0.7303], ["O", "1a", 0.7158, 0.733, 0.3225], ["O", "1a", 0.7636, 0.0273, 0.3957], ["O", "1a", 0.8265, 0.0106, 0.7854], ["O", "1a", 0.8462, 0.8053, 0.6168], ["O", "1a", 0.8751, 0.4059, 0.378], ["O", "1a", 0.9253, 0.2227, 0.1223], ["O", "1a", 0.9588, 0.687, 0.0968]], "relaxed_in": "r²SCAN+rVV10", "starting_structure": "a measured one from the Crystallography Open Database"}, "values": {"mean_charges_e": {"Ca": 1.63, "Al": 2.6, "H": 0.6, "C": 2.34, "O": -1.37}, "charges_of_unlike_sites_e": {"H1": 0.61, "H2": 0.6, "H3": 0.59, "H4": 0.61, "H5": 0.6, "H6": 0.56, "H7": 0.63, "H8": 0.64, "H9": 0.63, "H10": 0.6, "H11": 0.57, "H12": 0.6, "H13": 0.63, "H14": 0.58, "H15": 0.59, "H16": 0.65, "H17": 0.57, "H18": 0.63, "H19": 0.59, "H20": 0.6, "H21": 0.56, "H22": 0.64, "O1": -1.43, "O2": -1.31, "O3": -1.25, "O4": -1.4, "O5": -1.44, "O6": -1.45, "O7": -1.28, "O8": -1.4, "O9": -1.31, "O10": -1.42, "O11": -1.42, "O12": -1.25, "O13": -1.41, "O14": -1.43, "O15": -1.31, "O16": -1.43, "O17": -1.3, "O18": -1.4, "O19": -1.27, "O20": -1.43}, "mean_basin_volumes_Å3": {"Ca": 11.7, "Al": 3.2, "H": 2.1, "C": 3.0, "O": 15.6}}, "ground_state": {"method": "r²SCAN+rVV10", "program": "our DFT code", "energy_above_hull_meV_per_atom": 0, "magnetic_order": "none"}, "run_times": {"this_property": ["Our DFT code, r²SCAN+rVV10 single point with Bader charges (49 atoms, 96 k-points): 44 s on 16 vCPUs (AMD EPYC)."]}}